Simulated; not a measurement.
{"formula": "CuZn", "space_group": "Pm-3m", "property": "surface energy and work function", "of": {"face": "(1 0 0)", "terminations": ["Cu, with Zn at 1.46 Å beneath it as cut", "Zn, with Cu at 1.46 Å beneath it as cut"]}, "method": {"name": "r²SCAN on a slab", "program": "dft", "known_error": "In our r²SCAN tests, work functions were 0.2 eV too low on average and up to 0.7 (37 faces of 16 crystals), and five elements' mean surface energies within 21% of measurement; compounds' are untested."}, "notes": ["The surface stress is rough: in our test on one face of a metal, it went from 0.8 to 1.9 N/m with the mesh and the thickness.", "The cut breaks 46.9 Cu–Zn (2.53 Å), 11.7 Cu–Cu (2.92 Å) and 11.7 Zn–Zn (2.92 Å) bonds per nm², for the two new faces together.", "The slab's two sides differ, so its energy and stress are their means, and any pair of numbers is in the order of the terminations.", "The slab is bare and stoichiometric. A learned potential (PET-OMat) chose its cut and starting positions, from which r²SCAN relaxed it, with its middle held. A reconstruction may have been missed, and no other thickness was tried."], "caution": "The crystal's structure or ground state is in some doubt; see the notes after the results.", "values": {"mean_surface_energy_J_per_m2": 1.6, "work_function_eV": [4.35, 3.85], "mean_tensile_surface_stress_averaged_over_directions_N_per_m": 1.8, "outer_atoms_move_out_from_slab_middle_A": [{"Cu": -0.08}, {"Zn": -0.04}]}, "structure": {"cell": {"a": 2.919}, "sites": [["Cu", "1a", 0, 0, 0], ["Zn", "1b", 0.5, 0.5, 0.5]], "relaxed_in": "r²SCAN", "starting_structure": "a measured one from the Crystallography Open Database", "slab": {"atoms": 10, "thickness_A": 14.6, "surface_cell": {"a": 2.92, "b": 2.92, "gamma": 90.0}}}, "ground_state": {"method": "r²SCAN", "program": "dft", "energy_above_hull_meV_per_atom": 2, "magnetic_order": "none"}, "notes_on_the_results": {"notes": ["Another cut of this face gives 1.73 J/m².", "The remaining notes are on the crystal's structure and ground state.", "Learned potentials relaxed some other structures of this formula and put them higher, and DFT didn't calculate them, so one may still be lower."]}, "run_times": {"this_property": ["The learned potential PET-OMat, first guess at the structure, which DFT may not use (2 atoms): 7 s on 4 vCPUs (AMD EPYC).", "The learned potential PET-OMat, screening and relaxations of candidate slabs, 3 runs (at most 112 atoms): from 17 s (1 face) to 99 s (7 faces) on 16 vCPUs (AMD EPYC), summing to 2.5 min.", "r²SCAN relaxation in a fixed cell, 6 runs (cell with vacuum): from 9 s (10 atoms, 169 k-points, 4 steps) to 70 s (36 atoms, 54 k-points, 7 steps) on 16 vCPUs (AMD EPYC), summing to 3.2 min.", "r²SCAN single point, 5 runs (cell with vacuum): from 20 s (18 atoms, 196 k-points) to 74 s (36 atoms, 112 k-points) on 16 vCPUs (AMD EPYC), summing to 3.4 min.", "r²SCAN single point, 6 runs: from 11 s (2 atoms, 8,303 k-points) to 59 s (4 atoms, 4,368 k-points) on 4 vCPUs (AMD EPYC), summing to 2.7 min.", "Together these used 2.6 vCPU-hours.", "These runs were for 6 cuts of its faces together."]}}